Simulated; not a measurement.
{"formula": "CaCu5", "space_group": "R32", "property": "orbital make-up of the electronic states", "method": {"name": "r²SCAN, with Löwdin's projections of the states", "program": "our DFT code", "known_error": "In our tests on 61 crystals, our DFT code and VASP agreed within 0.05 eV on a centre and 1 point on a share nine times in ten, but another choice of orbitals often changes a share by 10 to 60% of itself, and typically moves a centre by 0.1 eV, or by 0.3 for an early metal's d and 0.7 for a metal's p."}, "notes": ["Our DFT code projects the states on free atoms' orbitals, made orthogonal by Löwdin's method, and our own script averages over energy, so counts and shares are approximate.", "A shell's centre is the mean energy of the middle 80% of its filled states, over all its element's atoms, and its marks are the means around their 10% and 90% points. Its count includes its share of the bonds, so a formally empty shell has one too.", "Energies are from the Fermi level, and states are counted down to −12 eV. A shell may have gaps between its marks, so its centre is a mean and needn't be a level. Weight in a distant band can pull a mark far out, and the centre too.", "Densities of states are of both spins, and are converged to about 5%, except beside narrow peaks and in dips. Those at the Fermi level are averaged over about 0.1 eV, so beside a steep edge they take in its tail.", "The empty d shell of Ca is projected on for the shares, and not for the counts.", "The d shell of Ca is wide enough to take in part of the neighbours' states, so its weight at the Fermi level can be too high."], "caution": "Some of these results are doubtful; see the notes after them.", "values": {"filled_shells": {"Cu 3d": {"electrons_per_atom": 9.8, "centre_eV": -2.95, "lower_mark_eV": -4.0, "upper_mark_eV": -2.0}}, "states_at_the_fermi_level_per_eV_per_atom": 0.32, "mean_states_per_eV_per_atom_in_ranges_from_the_fermi_level": {"−1.5 to 0 eV": 0.35, "−0.3 to 0 eV": 0.36, "0 to 0.3 eV": 0.29, "0 to 1.5 eV": 0.3}, "shares_at_the_fermi_level_percent": {"Ca 3d": 23, "Cu 3d": 18, "the rest": 59}, "states_at_the_fermi_level_per_eV_per_atom_of_its_element": {"Ca 3d": 0.44, "Cu 3d": 0.069}}, "structure": {"cell": {"a": 4.762, "c": 12.947}, "sites": [["Ca", "3a", 0, 0, 0], ["Cu", "6c", 0, 0, 0.3179], ["Cu", "9e", 0.2954, 0, 0.5]], "relaxed_in": "r²SCAN", "starting_structure": "a guess, made by putting other elements into a known structure and scaling its cell"}, "ground_state": {"method": "r²SCAN", "program": "our DFT code", "energy_above_hull_meV_per_atom": 265, "magnetic_order": "none"}, "notes_on_the_results": {"notes": ["Within 1.5 eV of the Fermi level the density of states, per eV and atom and averaged over about 0.1 eV, is highest (0.48) at the lower end of that range. Within 1.5 eV of the Fermi level it is lowest (0.15) at the upper end of that range.", "The rest of the states lies in shells that aren't named, such as most elements' outer s, or in no orbital, as between the atoms. At the Fermi level it is so large that the named shells are a poor description. Most metals' empty p shells aren't projected on, so their neighbours' counts and shares take in part of that weight.", "The remaining notes are on the crystal's structure and ground state.", "The crystal lies 265 meV per atom above another structure of this formula, one from the Materials Project in space group P6/mmm."]}, "run_times": {"this_property": ["Our DFT code, r²SCAN single point with density of states, 2 runs (6 atoms, 9×9×9 k-mesh, 17×17×17 k-mesh for the density of states): 13 to 14 s each on 16 vCPUs (AMD EPYC).", "Of these, the runs added for the analysis of the shells (methods run: r²SCAN) used 3.7 vCPU-minutes.", "Of these, the runs added for the analysis of the Fermi level (methods run: r²SCAN) used 3.5 vCPU-minutes.", "A calculation may also rest on runs that weren't added for it."]}}